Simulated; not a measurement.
{"formula": "Ag2SiS3", "space_group": "P2_1/c", "property": "spin–orbit splittings at the band edges", "method": {"name": "r²SCAN with spin–orbit coupling", "program": "dft", "known_error": "In our tests on 11 semiconductors with no atom heavier than tellurium, r²SCAN's split-off energies were typically 5% under the measured ones (in Carrier and Wei, arXiv:cond-mat/0403409), while its gaps are usually too narrow, and its spin splittings have had only one test against measurement (Sakano et al., arXiv:1205.3005)."}, "notes": ["The bands, and so the gap, were made self-consistent with spin–orbit coupling, with no atom moved.", "The crystal has an inversion, which with time reversal keeps every level twofold, so no band's spins are split.", "Coordinates of k are in the reciprocal axes of the conventional cell.", "The remaining notes are on the crystal's structure and ground state.", "r²SCAN puts Cu's and Ag's filled d levels too high, so such a compound's gap is typically 0.6 to 1.1 eV too narrow, and can close."], "caution": "The crystal's structure or ground state is in some doubt; see the notes after the results.", "structure": {"cell": {"a": 6.642, "b": 6.657, "c": 13.241, "beta": 118.19}, "sites": [["Ag", "4e", 0.0089, 0.1092, 0.3931], ["Ag", "4e", 0.2559, 0.5299, 0.7522], ["Si", "4e", 0.3447, 0.6547, 0.4995], ["S", "4e", 0.0589, 0.7499, 0.3485], ["S", "4e", 0.3478, 0.1705, 0.0199], ["S", "4e", 0.391, 0.7035, 0.1501]], "relaxed_in": "r²SCAN", "starting_structure": "a calculated one from the Materials Project"}, "values": {"r²SCAN_gap_without_the_coupling_eV": 1.85, "r²SCAN_gap_with_the_coupling_eV": 1.84, "valence_top_at": "zone-boundary point k = (0.5, 0.5, −0.5)", "conduction_bottom_at": "Γ", "valence_spin_splitting_meV": 0, "valence_spin_splitting_coefficient_α_eV_Å": 0, "conduction_spin_splitting_meV": 0, "conduction_spin_splitting_coefficient_α_eV_Å": 0}, "ground_state": {"method": "r²SCAN", "program": "dft", "energy_above_hull_meV_per_atom": 3, "magnetic_order": "none"}, "notes_on_the_results": {"notes": ["Without the coupling, neither edge is a threefold level that lies clear of the other bands, so no split-off energy is given.", "The remaining notes are on the crystal's structure and ground state.", "Learned potentials relaxed some other structures of this formula and put them higher, and DFT didn't calculate them, so one may still be lower."]}, "run_times": {"this_property": ["r²SCAN+SOC single point with band energies (24 atoms, 18 k-points, with a search for the band edges): 14 min on 16 vCPUs (AMD EPYC)."]}}